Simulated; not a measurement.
{"formula": "Ba2TeO5", "space_group": "C2", "property": "electronic permittivity and Born charges", "method": {"name": "HSE06 perturbation theory, with the ions held, on the structure from r²SCAN", "program": "dft", "known_error": "In our tests of HSE06 on 19 crystals without moments, the electronic permittivity was typically 2% from the measured one, and at worst 35% too low."}, "notes": ["The indices and the reflectance, at normal incidence, hold well below the gap and above the vibrations, and the polarisability is by Clausius and Mossotti's relation. A single permittivity is a mean over directions, and the single index and the reflectance follow from the mean electronic permittivity. The principal indices are listed lowest first, and the birefringence is their spread.", "Tensors have x along a and y in the plane of a and b, and a Born tensor is that of the atom at its site's listed position, with a row for each direction of the field. An element's sites are numbered in the structure's order.", "The structure's stability wasn't tested in HSE06.", "The values leave out spin–orbit coupling.", "The remaining notes are on the crystal's structure and ground state.", "The gap in r²SCAN is typically 20 to 30% too narrow, by our tests."], "caution": "The crystal's structure or ground state is in some doubt; see the notes after the results.", "values": {"electronic_permittivity": 2.86, "refractive_index": 1.69, "principal_refractive_indices": [1.652, 1.702, 1.719], "birefringence": 0.067, "reflectance_below_the_gap": 0.066, "electronic_polarisability_Å3_per_formula_unit": 14.9, "electronic_permittivity_tensor": [[2.95, 0, -0.02], [0, 2.73, 0], [-0.02, 0, 2.91]], "born_charges_e": [{"site": "Ba", "mean": 2.58, "tensor": [[2.63, -0.04, -0.02], [0.1, 2.43, 0.07], [0.09, -0.08, 2.68]]}, {"site": "Te", "mean": 3.85, "tensor": [[4.57, 0, 0.19], [0, 3.38, 0], [-0.05, 0, 3.6]]}, {"site": "O1", "mean": -1.71, "tensor": [[-1.77, 0, -0.54], [0, -2.21, 0], [-0.46, 0, -1.13]]}, {"site": "O2", "mean": -1.78, "tensor": [[-1.81, -0.05, 0.22], [0.05, -1.12, -0.3], [0.21, -0.09, -2.4]]}, {"site": "O3", "mean": -1.88, "tensor": [[-2.22, -0.05, -0.02], [-0.16, -1.9, -0.03], [-0.05, -0.03, -1.52]]}]}, "structure": {"cell": {"a": 11.067, "b": 5.206, "c": 6.698, "beta": 122.28}, "sites": [["Ba", "4c", 0.2209, 0, 0.7391], ["Te", "2a", 0, 0.9785, 0], ["O", "2a", 0, 0.6226, 0], ["O", "4c", 0.0337, 0.1015, 0.2889], ["O", "4c", 0.202, 0.0001, 0.1255]], "relaxed_in": "r²SCAN", "starting_structure": "a calculated one from the Alexandria database"}, "ground_state": {"method": "r²SCAN", "program": "dft", "energy_above_hull_meV_per_atom": 101, "magnetic_order": "none"}, "notes_on_the_results": {"notes": ["The remaining notes are on the crystal's structure and ground state.", "Another structure of this formula, one from OQMD in space group C2/c, lies 63 meV per atom below the crystal."]}, "run_times": {"this_property": ["HSE06 single point (8 atoms, 16 k-points): 9 s on 16 vCPUs (Intel Xeon).", "HSE06 DFPT permittivity and Born charges with their ground state (8 atoms, 16 k-points, further k-points of its own for the field's response): 42 s on 16 vCPUs (Intel Xeon).", "Together these used 14 vCPU-minutes."]}}